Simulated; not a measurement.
{"material": "amorphous Si₇₉B₂₁ oxide", "nominal_atomic_percent": {"B": 7.25, "O": 65.46, "Si": 27.29}, "how_its_cells_were_made": "The learned potential PET-MAD-S 1.6 cooled 6 melts of about 100 atoms (starting temperature 4300 to 4500 K) at 120 K/ps, with its pressure corrected to DFT's, to 45% of their starting temperature, and then to 300 K in a few ps. VASP, in r²SCAN+rVV10 without spin, then relaxed each glass's atoms and volume at 0 K. Springs kept the hot anions from pairing. So fast a quench leaves more disorder than a real glass has, and the composition may really crystallise or unmix.", "caution": "Some of these results are doubtful; see the notes after them.", "cell": "Number 1 of 6. One cell's values scatter about the glass's.", "atoms_in_the_cell": {"B": 8, "O": 66, "Si": 27}, "structure": {"method": "A learned potential's quench, last relaxed in r²SCAN+rVV10 by our DFT code.", "cubic_cell_side_angstrom": 11.548, "positions_angstrom": {"B": [[0.43, 0.23, 0.54], [11.0, 9.73, 4.84], [1.91, 9.72, 4.71], [4.16, 3.05, 0.28], [2.34, 3.71, 1.75], [10.81, 5.88, 11.25], [10.03, 2.95, 4.43], [0.39, 8.17, 8.01]], "O": [[9.7, 0.51, 7.26], [6.07, 5.03, 10.58], [0.72, 6.06, 2.99], [5.1, 5.2, 8.17], [0.4, 5.72, 6.38], [7.77, 5.17, 8.65], [2.71, 5.6, 9.49], [4.88, 0.67, 8.94], [6.24, 2.98, 8.86], [9.77, 6.76, 3.33], [4.21, 7.58, 8.84], [5.12, 8.16, 5.03], [11.45, 8.17, 1.77], [2.0, 10.45, 5.85], [10.33, 5.98, 0.98], [0.0, 8.95, 7.15], [4.17, 9.88, 10.07], [1.82, 3.62, 7.14], [4.04, 10.36, 7.43], [3.04, 9.42, 3.97], [1.05, 0.62, 10.93], [8.38, 0.3, 9.5], [4.24, 2.65, 10.53], [0.07, 1.1, 1.53], [7.65, 7.7, 4.53], [9.95, 8.88, 4.91], [6.34, 10.01, 8.67], [10.31, 2.84, 3.1], [6.19, 5.97, 1.45], [7.85, 3.96, 0.69], [2.93, 2.91, 0.85], [2.96, 6.02, 6.94], [10.27, 4.12, 5.09], [4.87, 8.15, 2.41], [0.17, 10.46, 0.7], [0.26, 1.71, 6.09], [9.99, 5.72, 10.17], [0.78, 7.36, 8.93], [8.8, 1.47, 0.28], [3.12, 6.86, 3.87], [0.67, 9.3, 4.32], [6.41, 1.31, 10.92], [7.53, 10.68, 0.21], [5.12, 7.78, 11.38], [9.5, 6.46, 5.95], [0.72, 1.71, 8.64], [2.54, 7.86, 10.83], [9.09, 3.33, 9.96], [7.0, 9.93, 6.0], [8.82, 9.71, 8.07], [5.22, 3.56, 0.99], [10.52, 3.33, 0.59], [9.36, 9.9, 2.07], [2.15, 4.67, 4.76], [0.63, 5.97, 11.11], [1.77, 10.88, 8.56], [7.24, 8.34, 1.3], [2.68, 1.15, 6.95], [10.85, 11.03, 9.36], [9.58, 8.92, 11.49], [1.08, 3.43, 2.2], [10.09, 4.55, 7.75], [6.93, 7.86, 7.13], [10.8, 11.06, 5.06], [9.49, 1.86, 5.05], [2.94, 4.83, 2.24]], "Si": [[9.25, 7.46, 4.69], [6.32, 4.6, 9.05], [5.45, 1.91, 9.77], [2.62, 11.08, 7.17], [7.33, 9.41, 7.54], [8.31, 9.45, 0.87], [9.26, 4.71, 9.12], [4.03, 8.29, 10.31], [4.05, 8.17, 3.81], [10.43, 0.84, 5.87], [9.46, 11.13, 8.54], [1.85, 5.0, 6.31], [11.28, 2.64, 1.85], [10.98, 6.71, 2.28], [0.72, 0.27, 9.38], [10.42, 5.19, 6.29], [2.2, 5.63, 3.45], [1.67, 6.68, 10.13], [6.61, 8.37, 5.57], [9.03, 3.06, 0.01], [10.63, 9.38, 1.15], [5.83, 7.55, 1.26], [4.86, 10.61, 8.8], [7.8, 0.52, 10.99], [1.37, 2.08, 7.19], [3.78, 6.09, 8.33], [6.37, 4.63, 0.57]]}}, "density": {"method": "The volume that VASP's r²SCAN+rVV10 gave after the learned potential's quench.", "known_error": "It was 4% from the measured density (root mean square) in 45 oxide glasses and dense films.", "caution": "Some of these results are doubtful; see the notes after them.", "g_per_cm3": 2.05, "notes_on_the_results": {"caution": ["In this cell, 10% of the volume lies over 2.2 Å from any atom, where another cell of this glass has 3%. Such holes can put the density, the conductivity and the dielectric constants far under a dense film's."]}}, "thermal_conductivity": {"method": "Calculated by the harmonic theory of Allen and Feldman, in r²SCAN+rVV10 without spin, by our plane-wave PAW DFT code. That relaxed the cell's atoms again at its volume, to 0.003 eV/Å, and found its force constants by perturbation theory, at 500 eV and Γ. They were interpolated to 4×4×4 wavevectors, with the long-ranged forces of the Born charges. A mode's diffusivity sums its couplings to the others by the heat flux, and we gave that sum's delta function a Gaussian's standard deviation of 1.6 meV, which is four spacings of the lower half of the modes. The modes have Bose–Einstein statistics, and the structure is frozen at every temperature. Anharmonicity, the long free paths of sound waves, any electrons' heat and a film's interfaces are left out.", "known_error": "It usually reads low, and it failed its check on films. For about 55 bulk oxide glasses at room temperature, it gave a median 0.8 of the measured value, and 0.65 to 1.1 for eight in ten. About a quarter of those were measured as diffusivities, which we multiplied by our own heat capacities. For 19 oxide and nitride films the median was 0.8 too, but that range was 0.5 to 1.6, and it predicted the changes between one laboratory's films no better than assuming none. In–Zn and In–Ga–Zn oxides read 0.45 to 0.75, and no oxide of Hf or Zr could be checked. Other temperatures are nearly unchecked, and the cold values can be much lower still, as Si₃N₄'s was at 100 K.", "at_300_k_w_per_m_k": 0.831, "along_x_y_and_z_at_300_k_w_per_m_k": [0.863, 0.84, 0.788], "by_temperature_w_per_m_k": {"100 K": 0.429, "150 K": 0.584, "200 K": 0.692, "250 K": 0.771, "300 K": 0.831, "400 K": 0.914, "500 K": 0.968, "600 K": 1.0}}, "dielectric_response": {"method": "Perturbation theory in r²SCAN+rVV10 by our DFT code, on a shifted 2×2×2 mesh, with the ions' part from the harmonic modes at Γ. One soft mode can dominate that part in a cell.", "known_error": "These weren't themselves checked against measurements. In 356 oxide cells both constants were a median 2% above those of a method in VASP, whose static constant erred by about 25% against measured oxides. That one was 1.6 to 1.8 times too high for five of nine films with much La or Zr, and only 0.4 to 0.6 of the four highest measured constants, those of Nb₂O₅, SrTa₂O₆, LaLuO₃ and a bismuth borate.", "electronic_dielectric_constant": 2.08, "static_dielectric_constant": 3.52, "mean_born_charges_e": {"B": 2.21, "O": -1.56, "Si": 3.17}}, "notes_on_the_results": {"caution": ["In this cell, as last relaxed in r²SCAN+rVV10 by our DFT code, boron has only two neighbours within 2 Å at 1 of 8 sites. The learned potential's fast quench often leaves such atoms, which a real glass needn't have. In r²SCAN+rVV10, cells with them typically have a harmonic mode at 1,800 to 2,100 cm⁻¹, which cells without them lack."]}, "run_times": ["r²SCAN+rVV10 relaxation, perturbation theory with a field and Allen–Feldman sums in our DFT code (101 atoms): 668 s on 16 vCPUs (AMD EPYC)."]}